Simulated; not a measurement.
{"formula": "Tl2InGaBr4", "space_group": "P2/m", "property": "refractive index and optical absorption", "method": {"name": "r²SCAN+rVV10 by independent particles, moved to HSE06's gap, without excitons, local fields, phonons or spin–orbit coupling", "program": "dft", "known_error": "In our tests on 54 crystals with direct gaps over 1.2 eV, it missed the refractive index measured below the gap by 3% on average, while Abbe numbers were about a quarter too high, and absorption near the edge was often only half the measured."}, "notes": ["If p, d or f levels of Tl form a band edge, spin–orbit coupling mixes them, which can brighten a weak or forbidden transition, though not one that parity forbids.", "The onsets share the error of HSE06's gap. In our tests on 150 semiconductors to which it gave 1 to 4 eV, HSE06 missed the measured gap by 0.3 eV on average, and was up to about 1 eV too narrow in ionic ones.", "In our tests on five halides of Tl or Pb, HSE06's gap with the coupling was 0.4 to 1.0 eV narrower than the measured one.", "Coordinates of k are in the reciprocal axes of the conventional cell.", "The remaining notes are on the crystal's structure and ground state.", "Without spin–orbit coupling, the gap in r²SCAN+rVV10 of a halide of Tl or Pb is typically about 10% too narrow.", "With spin–orbit coupling a gap in r²SCAN+rVV10 is usually too narrow, so it needn't be nearer the real one than the gap without."], "caution": "Some of these results are doubtful; see the notes after them.", "structure": {"cell": {"a": 7.932, "b": 4.586, "c": 7.981, "beta": 109.39}, "sites": [["Tl", "1a", 0, 0, 0], ["Tl", "1f", 0, 0.5, 0.5], ["In", "1e", 0.5, 0.5, 0], ["Ga", "1g", 0.5, 0, 0.5], ["Br", "2m", 0.2587, 0, 0.745], ["Br", "2n", 0.2636, 0.5, 0.2618]], "relaxed_in": "r²SCAN+rVV10", "starting_structure": "a calculated one from the Alexandria database"}, "values": {"refractive_index_at_long_wavelengths": 2.34, "electronic_permittivity": 5.46, "refractive_index_at_589_nm": 2.57, "refractive_index_at_589_nm_by_polarisation": {"at 12° from a": 2.57, "at 31° from c": 2.58, "along b": 2.58}, "birefringence_at_long_wavelengths": 0.005, "birefringence_at_589_nm": 0.013, "abbe_number": null, "onset_of_direct_absorption_at_1_per_μm_eV": 1.98, "onset_above_band_gap_eV": 0.13, "onset_of_direct_absorption_at_10_per_μm_eV": 3.12, "direct_absorption_at_589_nm_per_μm": 1.5, "efficiency_of_an_ideal_solar_cell_0.5_μm_thick_by_direct_absorption_percent": 20.5}, "ground_state": {"method": "r²SCAN+rVV10", "program": "dft", "energy_above_hull_meV_per_atom": 101, "magnetic_order": "none"}, "notes_on_the_results": {"notes": ["Every transition is moved up by 0.42 eV, which makes the least direct gap 1.85 eV, as in HSE06. That is also its band gap.", "The transition across r²SCAN+rVV10's least direct gap, at the zone-boundary point k = (0.5, 0.5, −0.5), is weak: its Kane energy 2|p|²/m is 0.41 eV, as a mean over polarisations. The first transition at that point whose mean Kane energy is 1 eV or more lies 2.04 eV higher.", "The polarisations' onsets lie close together: their spread, from where one reaches 1 per μm to where all do, is 0.04 eV.", "Up to 9 eV, the mean ε₂, smoothed by 0.1 eV, has peaks of 13 at 5.3 eV and 5.2 at 6.8 eV.", "Light of 589 nm lies above the direct gap, so the index there is the real part of a complex one, which we haven't tested and which can change fast with the wavelength. The mean index rises by 0.1397 from 656 to 486 nm, for an Abbe number of 11.3, which doesn't count, since the crystal absorbs at or near those wavelengths.", "Sunlight (AM1.5G) offers 18.2 mA/cm² above the band gap of 1.85 eV, of which a film 500 nm thick on a mirror, with no reflection at its front, absorbs 14.4. With only the radiative loss of a perfect absorber with that gap, a film's efficiency would be 20.5%.", "Spin–orbit coupling, which is left out, narrows the least direct gap by 0.12 eV, and may move the onsets by as much."]}, "run_times": {"this_property": ["HSE06 single point with band energies (8 atoms, 54 k-points, bands at 2 k-points): 24 s on 16 vCPUs (Intel Xeon).", "r²SCAN+rVV10 single point with independent-particle optics (8 atoms, 54 k-points, 88 bands, k·p interpolation between the k-points): 59 s on 4 vCPUs (Intel Xeon).", "r²SCAN+rVV10 single point with independent-particle optics (8 atoms, 54 k-points, 1 k-point for the optics, 14 empty bands): 29 s on 4 vCPUs (Intel Xeon).", "Together these used 12 vCPU-minutes."]}}